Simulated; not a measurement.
{"material": "Ta(110) on HfO₂(210) (polar orthorhombic hafnia structure)", "family": "metal films on oxides and halides", "design": {"metal": "Ta(110)", "substrate": "o-HfO2(210)"}, "interface": "Ta(110) on HfO₂(210) (polar orthorhombic hafnia structure)", "metal_structure": "bcc", "model": "A clean film on a clean face, at 0 K. It is strained to a common cell with at least six of its atoms to a layer, and never to a smaller one or a multiple of that, even where the two lattices match, so it usually meets the face at many different sites. The work of adhesion is the work to part them, or twice the metal's surface energy if that is less. The contact angle follows from it by the Young–Dupré equation.", "method": "r²SCAN+rVV10 with PAW at 450 eV, in the DFT code. The learned potential PET-MAD searched for the face's reconstruction and the film's placing, and DFT relaxed the lowest that it found, with the ceramic's lower half held and the film's outer layers rigid. There is no dipole correction. Each material's crystal and surface energy, and an insulator's band edges, were calculated once beforehand, and aren't among this design's timed runs.", "check_against_measurements": {"summary": "The work of adhesion was compared with published wetting, mostly read at second hand (Harding 1970, Ogino 1973, Li 1992, Gladkikh 2015, and others). Nearly all is of liquid drops, whose works were divided by 0.78, the median ratio of the liquids' measured tensions to the calculated surface energies. On 46 pairs, changes were 0.73 J/m² off, against 0.84 for predicting none, but changes of substrate alone were no better than predicting none, and Fe, Co and Ni on silica came out about 1 J/m² too low. So the least change is supported only for a change of metal. A single contact angle, fitted to all pairs, does better, at 0.60. Pairs that reacted in the laboratory were left out, though some are allowed here, such as Ti on MgO. The angle was not scored, and the height and the barrier are unchecked. Three pairs that were found later, on Y₂O₃ and BaTiO₃, were missed by 0.4 to 0.6 J/m², and leave those figures nearly as they are. Only 16 of the listed crystals were compared, so the rest are unchecked, as are films of Sb, Bi and compounds.", "properties": {"work of adhesion": {"bar": "missed, with an error in a change of 0.73 J/m² where at most 0.45 was allowed, and 73% of signs right where 80% were needed", "least_change_taken_as_resolved": "0.8 J/m²"}}, "failed": {"a work of adhesion's change between two substrates": "an error in a change of 0.68 J/m², against a bar of 0.45 and 0.60 for predicting no change"}}, "work_of_adhesion_J_per_m2": 1.88, "work_to_part_J_per_m2": 1.88, "work_to_part_before_sides_relax_J_per_m2": 3.55, "work_to_part_by_PET_MAD_J_per_m2": 1.53, "contact_angle_degrees": 110, "metal_surface_energy_J_per_m2": 2.86, "ceramic_surface_energy_mean_of_both_faces_J_per_m2": 1.91, "first_layer_above_highest_ceramic_atom_angstrom": 1.38, "first_layer_to_nearest_ceramic_atom": {"Ta–O": {"least_angstrom": 2.01, "mean_angstrom": 2.62}, "Ta–Hf": {"least_angstrom": 2.81, "mean_angstrom": 3.22}}, "in_the_top_angstrom_of_a_cell_of_the_bare_face": "4 O and 2 Hf", "area_angstrom2": 114.2, "film_principal_strains": [0.0206, -0.0287], "angle_as_laid_between_film_shortest_in_plane_bond_and_face_shortest_repeat_degrees": 53.4, "k_mesh": [3, 2, 1], "electron_barrier_with_HSE06_edges_eV": 1.92, "ceramic_HSE06_gap_on_its_mesh_eV": 6.14, "barrier_range_over_the_middle_atoms_eV": 0.79, "barrier_definition": "The bulk's HSE06 conduction edge, lined up on the electrostatic potential at the slab's middle atoms, less the slab's r²SCAN+rVV10 Fermi level. The range is the span of those atoms' line-ups. That span is between single sites of a thin, relaxed slab, and isn't the mean's error. In 173 test designs the innermost atoms alone moved the mean by at most about 0.25 eV.", "bulk_HSE06_and_r2SCAN_edges_seconds_on_16_CPUs": 103, "crystals": ["HfO₂ is indexed in Pca21, with a = 5.230 Å, b = 5.018 Å, c = 5.045 Å, as DFT relaxed it. It started from the Materials Project's entry mp-685097, which PET-MAD relaxed first."], "structure_relaxed_by_PET_MAD": {"cell_angstrom": [[0.0, -10.09, 0.0], [11.317, -5.045, 0.0], [0.0, 0.0, 28.68]], "elements": ["O", "O", "Hf", "Hf", "Hf", "Hf", "O", "O", "O", "O", "O", "O", "O", "O", "O", "O", "O", "O", "Hf", "Hf", "Hf", "Hf", "O", "O", "O", "O", "Hf", "Hf", "Hf", "Hf", "O", "O", "O", "O", "O", "O", "O", "O", "O", "O", "O", "O", "Hf", "Hf", "Hf", "Hf", "O", "O", "O", "O", "Hf", "Hf", "Hf", "Hf", "O", "O", "O", "O", "O", "O", "O", "O", "O", "O", "O", "O", "Hf", "Hf", "Hf", "Hf", "O", "O", "O", "O", "Hf", "Hf", "Hf", "Hf", "O", "O", "O", "O", "O", "O", "O", "O", "O", "O", "O", "O", "Hf", "Hf", "Hf", "Hf", "O", "O", "Ta", "Ta", "Ta", "Ta", "Ta", "Ta", "Ta", "Ta", "Ta", "Ta", "Ta", "Ta", "Ta", "Ta", "Ta", "Ta", "Ta", "Ta", "Ta", "Ta", "Ta", "Ta", "Ta", "Ta", "Ta", "Ta", "Ta", "Ta", "Ta", "Ta", "Ta", "Ta", "Ta", "Ta", "Ta", "Ta", "Ta", "Ta", "Ta", "Ta", "Ta", "Ta", "Ta", "Ta", "Ta", "Ta", "Ta", "Ta", "Ta", "Ta", "Ta", "Ta", "Ta", "Ta", "Ta", "Ta", "Ta", "Ta", "Ta", "Ta"], "positions_angstrom": [[10.199, -9.206, 5.508], [10.199, -14.25, 5.508], [0.212, -8.022, 6.302], [0.212, -2.978, 6.302], [5.941, -9.956, 6.146], [5.941, -4.911, 6.146], [4.4, -8.933, 5.5], [4.4, -3.888, 5.5], [7.528, -8.741, 6.277], [7.528, -3.696, 6.277], [7.642, -6.174, 6.505], [7.642, -11.219, 6.505], [1.828, -9.152, 6.467], [1.828, -4.107, 6.467], [1.839, -6.641, 6.583], [1.839, -1.596, 6.583], [5.186, -6.652, 6.861], [5.186, -11.697, 6.861], [3.476, -7.803, 6.874], [3.476, -2.758, 6.874], [9.126, -9.978, 7.008], [9.126, -4.933, 7.008], [10.366, -6.66, 7.223], [10.366, -11.705, 7.223], [5.681, -9.193, 7.959], [5.681, -4.148, 7.959], [7.016, -7.485, 7.928], [7.016, -12.53, 7.928], [1.586, -10.247, 8.193], [1.586, -5.202, 8.193], [11.048, -9.111, 8.012], [11.048, -14.156, 8.012], [3.173, -8.876, 8.583], [3.173, -3.831, 8.583], [3.252, -6.34, 8.79], [3.252, -11.385, 8.79], [8.513, -8.822, 8.686], [8.513, -13.867, 8.686], [8.553, -6.32, 8.994], [8.553, -11.365, 8.994], [0.805, -6.847, 9.258], [0.805, -1.802, 9.258], [10.24, -7.563, 9.221], [10.24, -12.608, 9.221], [4.739, -10.086, 9.523], [4.739, -5.041, 9.523], [5.848, -6.874, 9.529], [5.848, -11.919, 9.529], [1.321, -9.364, 10.234], [1.387, -4.338, 10.217], [2.486, -7.617, 10.302], [2.497, -2.534, 10.299], [8.362, -10.046, 10.515], [8.327, -5.026, 10.515], [6.469, -9.328, 10.523], [6.444, -4.307, 10.569], [10.083, -8.851, 10.821], [10.008, -13.9, 10.802], [10.046, -6.317, 11.09], [10.139, -11.344, 11.197], [4.014, -8.848, 11.051], [4.025, -3.825, 11.118], [4.149, -6.342, 11.435], [4.018, -11.37, 11.242], [7.565, -6.636, 11.841], [7.586, -11.693, 11.704], [5.774, -7.646, 11.553], [5.701, -2.57, 11.515], [0.274, -10.102, 11.805], [0.416, -5.028, 11.764], [1.495, -6.778, 11.961], [1.337, -1.832, 11.848], [8.266, -9.256, 12.485], [8.252, -4.212, 12.518], [9.495, -7.635, 12.609], [9.312, -12.638, 12.589], [3.893, -10.138, 12.934], [3.95, -5.09, 13.107], [1.996, -9.384, 12.793], [2.066, -4.293, 12.925], [5.565, -8.991, 13.134], [5.615, -3.922, 13.386], [5.465, -6.477, 13.829], [5.489, -11.552, 13.259], [10.869, -9.008, 13.349], [10.924, -13.693, 13.213], [10.882, -6.346, 13.681], [11.151, -11.499, 14.688], [2.761, -6.327, 14.702], [2.978, -1.543, 13.999], [1.363, -7.752, 13.826], [1.24, -2.618, 13.826], [7.051, -10.38, 13.594], [7.208, -5.415, 13.735], [8.449, -7.085, 14.286], [8.549, -11.769, 14.222], [14.677, -19.852, 16.194], [12.391, -18.163, 16.559], [10.201, -16.437, 15.781], [7.796, -14.712, 16.395], [5.587, -13.254, 15.561], [14.657, -16.546, 15.959], [12.456, -14.771, 16.326], [10.234, -13.061, 16.015], [7.93, -11.43, 16.218], [5.646, -9.734, 16.258], [14.654, -13.106, 16.165], [12.47, -11.391, 16.379], [10.329, -19.859, 15.818], [7.956, -18.163, 16.053], [5.582, -16.5, 16.01], [14.72, -21.532, 18.487], [12.412, -19.864, 18.601], [10.128, -18.152, 18.384], [7.876, -16.509, 18.438], [5.622, -14.777, 18.408], [14.696, -18.148, 18.505], [12.417, -16.417, 18.544], [10.149, -14.789, 18.397], [7.912, -13.101, 18.5], [5.651, -11.47, 18.409], [14.727, -14.816, 18.477], [12.422, -13.129, 18.535], [10.142, -11.427, 18.411], [7.882, -9.741, 18.465], [5.632, -8.091, 18.451], [14.683, -19.843, 20.85], [12.419, -18.162, 20.85], [10.156, -16.48, 20.85], [7.892, -14.798, 20.85], [5.629, -13.117, 20.85], [14.683, -16.48, 20.85], [12.419, -14.798, 20.85], [10.156, -13.117, 20.85], [7.892, -11.435, 20.85], [5.629, -9.754, 20.85], [14.683, -13.117, 20.85], [12.419, -11.435, 20.85], [10.156, -19.843, 20.85], [7.892, -18.162, 20.85], [5.629, -16.48, 20.85], [14.683, -21.525, 23.18], [12.419, -19.843, 23.18], [10.156, -18.162, 23.18], [7.892, -16.48, 23.18], [5.629, -14.798, 23.18], [14.683, -18.162, 23.18], [12.419, -16.48, 23.18], [10.156, -14.798, 23.18], [7.892, -13.117, 23.18], [5.629, -11.435, 23.18], [14.683, -14.798, 23.18], [12.419, -13.117, 23.18], [10.156, -11.435, 23.18], [7.892, -9.753, 23.18], [5.629, -8.072, 23.18]]}, "structure_relaxed_by_DFT": {"cell_angstrom": [[0.0, -10.09, 0.0], [11.317, -5.045, 0.0], [0.0, 0.0, 28.68]], "elements": ["O", "O", "Hf", "Hf", "Hf", "Hf", "O", "O", "O", "O", "O", "O", "O", "O", "O", "O", "O", "O", "Hf", "Hf", "Hf", "Hf", "O", "O", "O", "O", "Hf", "Hf", "Hf", "Hf", "O", "O", "O", "O", "O", "O", "O", "O", "O", "O", "O", "O", "Hf", "Hf", "Hf", "Hf", "O", "O", "O", "O", "Hf", "Hf", "Hf", "Hf", "O", "O", "O", "O", "O", "O", "O", "O", "O", "O", "O", "O", "Hf", "Hf", "Hf", "Hf", "O", "O", "O", "O", "Hf", "Hf", "Hf", "Hf", "O", "O", "O", "O", "O", "O", "O", "O", "O", "O", "O", "O", "Hf", "Hf", "Hf", "Hf", "O", "O", "Ta", "Ta", "Ta", "Ta", "Ta", "Ta", "Ta", "Ta", "Ta", "Ta", "Ta", "Ta", "Ta", "Ta", "Ta", "Ta", "Ta", "Ta", "Ta", "Ta", "Ta", "Ta", "Ta", "Ta", "Ta", "Ta", "Ta", "Ta", "Ta", "Ta", "Ta", "Ta", "Ta", "Ta", "Ta", "Ta", "Ta", "Ta", "Ta", "Ta", "Ta", "Ta", "Ta", "Ta", "Ta", "Ta", "Ta", "Ta", "Ta", "Ta", "Ta", "Ta", "Ta", "Ta", "Ta", "Ta", "Ta", "Ta", "Ta", "Ta"], "positions_angstrom": [[10.199, -9.206, 5.508], [10.199, -14.25, 5.508], [0.212, -8.022, 6.302], [0.212, -2.978, 6.302], [5.941, -9.956, 6.146], [5.941, -4.911, 6.146], [4.4, -8.933, 5.5], [4.4, -3.888, 5.5], [7.528, -8.741, 6.277], [7.528, -3.696, 6.277], [7.642, -6.174, 6.505], [7.642, -11.219, 6.505], [1.828, -9.152, 6.467], [1.828, -4.107, 6.467], [1.839, -6.641, 6.583], [1.839, -1.596, 6.583], [5.186, -6.652, 6.861], [5.186, -11.697, 6.861], [3.476, -7.803, 6.874], [3.476, -2.758, 6.874], [9.126, -9.978, 7.008], [9.126, -4.933, 7.008], [10.366, -6.66, 7.223], [10.366, -11.705, 7.223], [5.681, -9.193, 7.959], [5.681, -4.148, 7.959], [7.016, -7.485, 7.928], [7.016, -12.53, 7.928], [1.586, -10.247, 8.193], [1.586, -5.202, 8.193], [11.048, -9.111, 8.012], [11.048, -14.156, 8.012], [3.173, -8.876, 8.583], [3.173, -3.831, 8.583], [3.252, -6.34, 8.79], [3.252, -11.385, 8.79], [8.513, -8.822, 8.686], [8.513, -13.867, 8.686], [8.553, -6.32, 8.994], [8.553, -11.365, 8.994], [0.805, -6.847, 9.258], [0.805, -1.802, 9.258], [10.24, -7.563, 9.221], [10.24, -12.608, 9.221], [4.739, -10.086, 9.523], [4.739, -5.041, 9.523], [5.848, -6.874, 9.529], [5.848, -11.919, 9.529], [1.334, -9.377, 10.239], [1.383, -4.343, 10.186], [2.5, -7.612, 10.327], [2.503, -2.533, 10.31], [8.355, -10.07, 10.557], [8.332, -5.06, 10.554], [6.472, -9.352, 10.53], [6.476, -4.322, 10.5], [10.069, -8.877, 10.776], [10.001, -13.923, 10.774], [10.086, -6.345, 11.085], [10.147, -11.376, 11.215], [4.014, -8.842, 11.037], [4.013, -3.808, 11.037], [4.1, -6.329, 11.365], [4.02, -11.364, 11.226], [7.6, -6.699, 11.815], [7.61, -11.762, 11.695], [5.747, -7.633, 11.606], [5.704, -2.609, 11.512], [0.292, -10.122, 11.825], [0.433, -5.053, 11.738], [1.511, -6.805, 11.989], [1.388, -1.84, 11.855], [8.292, -9.305, 12.517], [8.323, -4.317, 12.57], [9.498, -7.653, 12.626], [9.303, -12.688, 12.624], [3.903, -10.217, 12.949], [3.983, -5.146, 13.1], [2.031, -9.41, 12.825], [2.109, -4.327, 12.896], [5.569, -9.065, 13.09], [5.667, -4.081, 13.054], [5.475, -6.571, 13.576], [5.496, -11.616, 13.224], [10.933, -8.99, 13.221], [10.976, -13.674, 13.142], [10.932, -6.371, 13.672], [11.198, -11.622, 14.859], [2.829, -6.408, 14.746], [2.992, -1.567, 14.062], [1.385, -7.801, 13.87], [1.271, -2.681, 13.846], [7.032, -10.427, 13.605], [7.145, -5.437, 13.775], [8.502, -7.124, 14.33], [8.556, -11.76, 14.225], [14.756, -19.883, 16.267], [12.435, -18.196, 16.63], [10.278, -16.421, 15.786], [7.939, -14.839, 16.5], [5.705, -13.237, 16.154], [14.75, -16.639, 16.023], [12.61, -14.814, 16.354], [10.382, -13.19, 16.195], [8.026, -11.477, 16.23], [5.761, -9.836, 16.361], [14.795, -13.153, 16.221], [12.6, -11.429, 16.431], [10.355, -19.952, 16.105], [8.029, -18.218, 16.114], [5.726, -16.545, 16.28], [14.836, -21.594, 18.57], [12.522, -19.951, 18.692], [10.261, -18.213, 18.489], [8.025, -16.581, 18.56], [5.743, -14.853, 18.571], [14.815, -18.213, 18.584], [12.562, -16.468, 18.634], [10.275, -14.861, 18.518], [8.021, -13.159, 18.591], [5.749, -11.52, 18.554], [14.833, -14.87, 18.552], [12.551, -13.181, 18.632], [10.254, -11.512, 18.533], [8.021, -9.808, 18.546], [5.759, -8.148, 18.569], [14.805, -19.911, 20.899], [12.542, -18.229, 20.899], [10.278, -16.547, 20.899], [8.015, -14.866, 20.899], [5.752, -13.184, 20.899], [14.805, -16.547, 20.899], [12.542, -14.866, 20.899], [10.278, -13.184, 20.899], [8.015, -11.503, 20.899], [5.752, -9.821, 20.899], [14.805, -13.184, 20.899], [12.542, -11.503, 20.899], [10.278, -19.911, 20.899], [8.015, -18.229, 20.899], [5.752, -16.547, 20.899], [14.805, -21.592, 23.23], [12.542, -19.911, 23.23], [10.278, -18.229, 23.23], [8.015, -16.547, 23.23], [5.752, -14.866, 23.23], [14.805, -18.229, 23.23], [12.542, -16.547, 23.23], [10.278, -14.866, 23.23], [8.015, -13.184, 23.23], [5.752, -11.503, 23.23], [14.805, -14.866, 23.23], [12.542, -13.184, 23.23], [10.278, -11.503, 23.23], [8.015, -9.821, 23.23], [5.752, -8.139, 23.23]]}, "notes_on_the_results": {"warnings": ["The ceramic's highest atom, from which the height is taken, is one O that stands 0.57 Å higher than the top of the bare face. It needn't have risen alone."]}, "run_times": ["search of a film's placings with PET-MAD (156 atoms): 210 s on 16 vCPUs (AMD EPYC).", "r²SCAN+rVV10 relaxation of a slab, 5 runs (60 to 156 atoms): 76 to 1,369 s each on 16 vCPUs (AMD EPYC, Intel Xeon).", "r²SCAN+rVV10 levels of a slab (156 atoms): 235 s on 16 vCPUs (Intel Xeon)."]}